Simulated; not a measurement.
{"title": "Ligand exchange on a hydrogen-ended face, on Si(100)-(2×1), with one H on each dimer atom: SiHMe(OEt)₂ binds at Si–H and loses OEt as EtOH", "sort": "ligand exchange on a hydrogen-ended face", "process": "Steps of this sort occur in a precursor's half-cycle of atomic layer deposition. These molecules and this surface are one of many combinations that were calculated for comparison, and need not be a working process.", "equation": "Si–H* + SiHMe(OEt)₂ → Si–SiHMe(OEt)* + EtOH", "notation": "A star marks what is bound to the surface. Me is methyl and OEt is ethoxo.", "surface": "Si(100)-(2×1), with one H on each dimer atom", "molecules": ["SiHMe(OEt)₂, diethoxy(methyl)silane (DEMS)", "EtOH, ethanol"], "series": [{"series": "on several surfaces: SiHMe(OEt)₂ binds at X–H and loses OEt as EtOH", "what_changes": "the surface", "here": "Si(100)-(2×1), with one H on each dimer atom"}, {"series": "on Si(100)-(2×1), with one H on each dimer atom: a precursor of Si binds at Si–H and loses OEt as EtOH", "what_changes": "the rest of the precursor", "here": "SiHMe(OEt)₂"}], "method": {"slab": "The slab was cut from the bulk crystal, with 7 atomic layers and an H-capped back. The lowest 2 layers and their H are held. The cell has r²SCAN+rVV10's own lattice constants. This is the flat monohydride, whereas a wafer that was last cleaned in HF is rougher and richer in H. For this record DFT relaxed all but the 32 held atoms of the slab's 80 (Si₅₆H₂₄), in a periodic cell of 10.87 by 10.87 Å at 90° (1.18 nm²) that is 30 Å high. Any DFT that went into making the slab beforehand, as for its lattice constants, was done in our DFT code, another plane-wave PAW code.", "dft": "Plane-wave PAW DFT in VASP 6.6.1, with a cutoff of 500 eV, a 2×2 mesh of k-points shifted from Γ by 0.5 and 0.5 of a step, Gaussian smearing of 0.01 eV and a dipole correction. Each gas is one molecule in a box, at the same cutoff. The PAW datasets are VASP's C_GW_new, H_GW, O_GW_new and Si, whose projectors are applied in real space on slabs. Structures were converged on r²SCAN+rVV10's own forces, to 0.03 eV/Å unless a doubt says otherwise, by our optimiser, in which a learned potential only chooses the next point. Each energy is then a single point from a fresh start, with its total moment held at a whole number. Where a closed shell on a slab had orbitals that polarise easily, or a narrow gap, a start with opposed moments was tried too, and a triplet if that won, if the gap was narrow or, in r²SCAN+rVV10, if one atom had filled and empty levels close together. A molecule with a small gap was tried at other total moments. Other methods began from r²SCAN+rVV10's moments, and on a slab kept an open shell's total. The lowest state is given, and that search can miss a lower one. The values in HSE06-D3(BJ), rev-vdW-DF2 and RPBE are such single points on r²SCAN+rVV10's structures, and not those methods' own minima or saddles. RPBE has no dispersion term, so can put a state that dispersion binds, as it does a large adsorbed molecule, far too high. Short launches in RPBE start each run, seed its spins, and print the charges of r²SCAN+rVV10's orbitals, which they then hold still. Their energies and forces, of which VASP can warn, aren't used.", "search": "Paths were searched with the potential PET-MAD (PET-MAD-S 1.6, learned from r²SCAN without spin), with D3(BJ) added. From 2 choices of reacting atoms it relaxed 346 poses with the bonds half made, tried to climb from 41 of them to saddles, and drove the bonds from 20 other starts, and found 22 paths, repeats included. A second learned potential made 191 further searches for saddles and relaxed 200 poses of the adsorbed gas. 5 of the lowest paths were then tried in DFT. The record gives one that runs downhill from the gas if there is one, and otherwise the lowest, preferring those without side reactions. Each saddle has a negative curvature in DFT, and was followed down on both sides. A lower path, or another reaction altogether, may exist. Any barrier between the gas and the path's start wasn't searched for in DFT.", "clusters": "A value “on a cluster” is the slab's in HSE06-D3(BJ), plus the named method's less HSE06-D3(BJ)'s on C5H24O2Si5, which is cut from each structure around the reacting atoms, with H on its 8 cut bonds. A gas is its own cluster. Those runs are PySCF's, all-electron and scalar-relativistic (X2C), with density fitting and no counterpoise correction. The functionals are in x2c-TZVPPall with added diffuse functions, and the VV10 and rVV10 terms are evaluated on densities that were converged without them. Whatever the cluster leaves out, such as most of a molecule's binding by dispersion, stays the hybrid's. As a test of the cut, the change from r²SCAN+rVV10 to HSE06-D3(BJ) in the barrier differs by 0.02 eV between cluster and slab, or 1% of that value. In six other cases, ωB97M-V's values on a cluster lay a mean 0.07 eV (6%) from its values on the whole slab in our DFT code, mostly binding more, and 0.19 eV (25%) for one adsorption.", "zero_point_terms": "They are harmonic, from the vibrations of 17 atoms at and around the reacting bonds, with all the others held. Each is for r²SCAN+rVV10's own states, and needn't suit a method whose value is between others. None is given for a value whose free molecule isn't wholly among those atoms. DFT's are from central differences of 0.03 Å, which soften the turning of an X–H, so that a free H₂'s or HF's reads up to about 200i cm⁻¹. "}, "known_errors": ["This sort of step hasn't been checked against measurements. Where 17 of our saddles' energies from the gas were set against experiments, mostly for small molecules on silicon and metals, r²SCAN+rVV10 was off by 0.38 eV on average (70% of their mean size), and too low in 16. On the same structures the error was 0.30 eV (55%) in rev-vdW-DF2, 0.28 eV (51%) in RPBE. These checks, and any counts of repeated searches, are from calculations in our DFT code, another code. On our DFT code's structures for 81 cases, VASP's barriers and energies differed from that code's by a mean 0.016 eV in r²SCAN+rVV10 (1.4% of their mean size), by 0.009 eV or less in HSE06-D3(BJ) and RPBE (under 1%), and by 0.031 eV in rev-vdW-DF2 (3%). In the 38 quickest of 64 cases that were repeated whole, r²SCAN+rVV10's values differed by a median 0.013 eV (1%). But three of those searches ended with another path or site, and had values up to fourfold, or 1.5 eV, apart.", "In 97 random steps of this kind, searched with one potential, a second search with twice the tries found a path more than 0.1 eV lower, or one with no barrier, in 16, where barriers averaged 0.9 eV. Three slower ones hadn't ended, and neither search can find a mechanism that wasn't among its routes.", "In our DFT code, a finer k-mesh moved barriers and reaction energies by under 0.01 eV on average (under 1%), and by 0.17 eV at most.", "Energies are electronic ones, extrapolated to no smearing, with no zero-point, thermal or entropy terms and no spin–orbit coupling. They hold for this slab and coverage, and the slab's size wasn't varied for this case."], "reacting_bonds": {"site_and_mechanism": "at a SiH bonded to three Si, with that group's own hydrogen", "bonds_to_form": ["H79–O97", "Si81–Si55"], "bonds_to_break": ["Si55–H79", "Si81–O97"]}, "outcome": "One saddle was found on the path.", "values": [{"quantity": "barrier", "definition": "The energy of the saddle less that of the adsorbed complex. The path itself starts 0.03 eV above the latter, and no barrier between those two was calculated.", "eV": {"r²SCAN+rVV10": 1.81, "HSE06-D3(BJ)": 1.71, "rev-vdW-DF2": 1.72, "RPBE": 1.93, "ωB97M-V on a cluster": 1.94}, "agreement": "The slab's 3 methods with dispersion span 0.10 eV, or 6% of r²SCAN+rVV10's value.", "zero_point_term_to_add_eV": {"r²SCAN+rVV10": 0.04}}, {"quantity": "saddle's energy from the gas", "definition": "The energy of the saddle less that of the reactants apart. It's negative where the saddle lies below the gas's level.", "eV": {"r²SCAN+rVV10": 1.31, "HSE06-D3(BJ)": 1.07, "rev-vdW-DF2": 1.17, "RPBE": 2.3, "ωB97M-V on a cluster": 1.33}, "agreement": "The slab's 3 methods with dispersion agree on the sign, and span 0.24 eV, or 18% of r²SCAN+rVV10's value. RPBE, without dispersion, has the same sign as r²SCAN+rVV10."}, {"quantity": "reverse barrier", "definition": "The energy of the saddle less that of the path's end.", "eV": {"r²SCAN+rVV10": 0.95, "HSE06-D3(BJ)": 0.95, "rev-vdW-DF2": 0.91, "RPBE": 0.88, "ωB97M-V on a cluster": 0.96}, "agreement": "The slab's 3 methods with dispersion span 0.04 eV, or 4% of r²SCAN+rVV10's value.", "zero_point_term_to_add_eV": {"r²SCAN+rVV10": -0.03}}, {"quantity": "largest rise", "definition": "Each method's own largest rise from one state to a later one, between the reactants and the products, among the states that it calculated. In r²SCAN+rVV10 it's from the adsorbed complex to the saddle.", "eV": {"r²SCAN+rVV10": 1.81, "HSE06-D3(BJ)": 1.71, "rev-vdW-DF2": 1.72, "RPBE": 2.3, "ωB97M-V on a cluster": 1.94}, "agreement": "The slab's 3 methods with dispersion span 0.10 eV, or 6% of r²SCAN+rVV10's value.", "zero_point_term_to_add_eV": {"r²SCAN+rVV10": 0.04}}, {"quantity": "adsorption energy", "definition": "The energy of the adsorbed complex less that of the reactants apart. It's negative where the gas binds, before it reacts. Only places near the reacting sites were searched.", "eV": {"r²SCAN+rVV10": -0.5, "HSE06-D3(BJ)": -0.64, "rev-vdW-DF2": -0.54, "RPBE": 0.37, "ωB97M-V on a cluster": -0.61}, "agreement": "The slab's 3 methods with dispersion agree on the sign, and span 0.14 eV, or 28% of r²SCAN+rVV10's value. RPBE, without dispersion, has the opposite sign to r²SCAN+rVV10."}, {"quantity": "reaction energy", "definition": "The energy of the products apart less that of the reactants apart. It's negative where the step releases energy. The surface after was relaxed from this path's end, and may not be in its lowest form.", "eV": {"r²SCAN+rVV10": 0.75, "HSE06-D3(BJ)": 0.48, "rev-vdW-DF2": 0.62, "RPBE": 1.09, "ωB97M-V on a cluster": 0.74}, "agreement": "The slab's 3 methods with dispersion agree on the sign, and span 0.27 eV, or 36% of r²SCAN+rVV10's value. RPBE, without dispersion, has the same sign as r²SCAN+rVV10."}, {"quantity": "reaction energy before anything leaves", "definition": "The energy of the path's end less that of the reactants apart.", "eV": {"r²SCAN+rVV10": 0.35, "HSE06-D3(BJ)": 0.12, "rev-vdW-DF2": 0.26, "RPBE": 1.42, "ωB97M-V on a cluster": 0.36}, "agreement": "The slab's 3 methods with dispersion agree on the sign, and span 0.23 eV, or 66% of r²SCAN+rVV10's value. RPBE, without dispersion, has the same sign as r²SCAN+rVV10."}, {"quantity": "desorption energy of what leaves", "definition": "The energy of the products apart less that of the path's end. It includes the surface's relaxation afterwards, and no barrier to it was searched for.", "eV": {"r²SCAN+rVV10": 0.39, "HSE06-D3(BJ)": 0.36, "rev-vdW-DF2": 0.36, "RPBE": -0.33, "ωB97M-V on a cluster": 0.38}, "agreement": "The slab's 3 methods with dispersion agree on the sign, and span 0.03 eV, or 8% of r²SCAN+rVV10's value. RPBE, without dispersion, has the opposite sign to r²SCAN+rVV10."}], "notes": ["A separate search over sites and conformers found no product of this equation alone that lies more than 0.05 eV below this path's.", "No rate is given, since the barrier or the vibrations that were calculated don't support one.", "HSE06-D3(BJ)'s exact exchange is on VASP's coarser grid (PRECFOCK = Fast). "], "states": {"about": "All of these are r²SCAN+rVV10's, unless a key names another method. An atom's number is its place in the cell, and a bonded neighbour is any atom within about 1.3 times the sum of the covalent radii, which at a saddle can be a mere contact. Energies count from the surface before the step, with any arriving gas far away. An imaginary wavenumber is from DFT's curvature along a direction that the optimiser's model gave, so its size is roughly a lower limit. Stiff vibrations are the harmonic ones above 1300 cm⁻¹, of the atoms around the reacting bonds alone. A slab's gap and edges are those of the whole thin slab at its k-points, surface states and underside included, so they aren't the material's own. Those points omit Γ, so they can overstate even the slab's gap, and serve only to compare states. Where a molecule has no bound empty level, its LUMO is a state of its box. The dipole is the whole cell's, and is positive where its positive end is on top. Bader's charges are left out where their basins were doubtful, and on a slab with covalent bonds between like atoms, where their signs can mislead. Hirshfeld's are on another scale, and are usually several times smaller. ", "in_order": [{"state": "the surface before the step", "is": "a minimum", "lengths_Å": {"Si55–H79": 1.49}, "stiff_vibrations_per_cm": [2152, 2159], "bonded_neighbours_Å": {"Si55": "H79 1.49, Si47 2.35, Si42 2.36, Si54 2.41", "H79": "Si55 1.49"}, "hirshfeld_charges_e": {"Si55": 0.07, "H79": -0.07}, "gap_eV": {"r²SCAN+rVV10": 1.69, "HSE06-D3(BJ)": 2.12}, "band_edges_from_the_vacuum_eV": {"r²SCAN+rVV10": {"highest_filled": -5.26, "lowest_empty": -3.56}, "HSE06-D3(BJ)": {"highest_filled": -5.5, "lowest_empty": -3.38}}, "dipole_e_Å": 0.04}, {"state": "the arriving gas", "is": "a molecule of SiC₅H₁₄O₂", "lengths_Å": {"Si81–O97": 1.64}, "bonded_neighbours_Å": {"Si81": "H82 1.48, O89 1.64, O97 1.64, C83 1.85", "O97": "C96 1.43, Si81 1.64"}, "hirshfeld_charges_e": {"Si81": 0.45, "O97": -0.24}, "homo_lumo_gap_eV": {"r²SCAN+rVV10": 6.58, "HSE06-D3(BJ)": 7.1}}, {"state": "the adsorbed complex", "is": "a minimum off the path, the lowest that was found with the gas whole, which may lie at another site", "energy_eV": -0.5, "lengths_Å": {"Si81–O97": 1.64, "Si81–H79": 3.02, "O97–H79": 2.58}, "bonded_neighbours_Å": {"H79": "Si55 1.48", "Si81": "H82 1.49, O89 1.64, O97 1.64, C83 1.85", "O97": "C96 1.43, Si81 1.64"}, "hirshfeld_charges_e": {"H79": -0.07, "Si81": 0.44, "O97": -0.22}, "gap_eV": {"r²SCAN+rVV10": 1.69, "HSE06-D3(BJ)": 2.12}, "dipole_e_Å": 0.27}, {"state": "the path's start", "is": "a minimum", "energy_eV": -0.47, "lengths_Å": {"H79–O97": 2.6, "Si81–Si55": 4.58, "Si55–H79": 1.49, "Si81–O97": 1.64}}, {"state": "the saddle", "is": "a saddle", "energy_eV": 1.31, "lengths_Å": {"H79–O97": 1.0, "Si81–Si55": 2.91, "Si55–H79": 2.26, "Si81–O97": 1.81}, "angles_deg": {"Si55–H79–O97": 132, "Si81–O97–H79": 103, "H79–Si55–Si81": 50, "O97–Si81–Si55": 76}, "bonded_neighbours_Å": {"Si55": "Si47 2.36, Si42 2.38, Si54 2.41, Si81 2.91", "H79": "O97 1.00", "Si81": "H82 1.49, O89 1.67, O97 1.81, C83 1.86, Si55 2.91", "O97": "H79 1.00, C96 1.49, Si81 1.81"}, "hirshfeld_charges_e": {"Si55": -0.07, "H79": 0.11, "Si81": 0.41, "O97": -0.09}, "gap_eV": {"r²SCAN+rVV10": 1.65, "HSE06-D3(BJ)": 2.07}, "dipole_e_Å": 0.6}, {"state": "the path's end", "is": "a minimum", "energy_eV": 0.35, "lengths_Å": {"H79–O97": 0.97, "Si81–Si55": 2.35, "Si55–H79": 4.22, "Si81–O97": 3.39}, "bonded_neighbours_Å": {"Si55": "Si81 2.35, Si47 2.36, Si42 2.36, Si54 2.41", "H79": "O97 0.97", "Si81": "H82 1.50, O89 1.64, C83 1.86, Si55 2.35", "O97": "H79 0.97, C96 1.43"}, "hirshfeld_charges_e": {"Si55": 0.01, "H79": 0.12, "Si81": 0.33, "O97": -0.19}, "gap_eV": {"r²SCAN+rVV10": 1.7, "HSE06-D3(BJ)": 2.13}, "dipole_e_Å": 0.25}, {"state": "the surface after the step", "is": "a minimum", "lengths_Å": {"Si81–Si55": 2.36}, "stiff_vibrations_per_cm": [1434, 1439, 2133, 2141, 3025, 3107, 3120], "bonded_neighbours_Å": {"Si55": "Si81 2.36, Si47 2.36, Si42 2.36, Si54 2.41", "Si81": "H82 1.50, O89 1.65, C83 1.86, Si55 2.36"}, "hirshfeld_charges_e": {"Si55": 0.0, "Si81": 0.33}, "gap_eV": {"r²SCAN+rVV10": 1.7, "HSE06-D3(BJ)": 2.13}, "band_edges_from_the_vacuum_eV": {"r²SCAN+rVV10": {"highest_filled": -5.09, "lowest_empty": -3.39}, "HSE06-D3(BJ)": {"highest_filled": -5.36, "lowest_empty": -3.23}}, "dipole_e_Å": 0.15}, {"state": "the leaving gas", "is": "a molecule of C₂H₆O", "lengths_Å": {"H79–O97": 0.96}, "stiff_vibrations_per_cm": [1429, 1511, 2962, 2994, 3808], "bonded_neighbours_Å": {"H79": "O97 0.96", "O97": "H79 0.96, C96 1.43"}, "hirshfeld_charges_e": {"H79": 0.16, "O97": -0.23}, "homo_lumo_gap_eV": {"r²SCAN+rVV10": 6.29, "HSE06-D3(BJ)": 6.94}}]}, "structures": {"about": "Positions in Å of the reacting groups and the atoms that hold them, with the vacuum along +z. The slab is periodic in its plane, so two bonded atoms may be printed a cell apart. The minima and saddles are r²SCAN+rVV10's.", "the path's start": "Si42 6.87 9.44 13.73; Si47 9.59 12.15 13.73; Si54 10.37 8.66 14.93; Si55 8.67 10.36 14.95; H79 8.32 10.73 16.35; Si81 7.58 13.47 18.13; H82 7.73 13.78 16.68; C83 9.18 13.71 19.03; H84 9.58 14.71 18.87; H85 9.93 12.99 18.68; H86 9.04 13.56 20.10; C87 6.51 16.80 19.03; C88 5.87 15.64 18.29; O89 6.37 14.39 18.74; H90 7.59 16.84 18.82; H91 6.38 16.69 20.10; H92 6.07 17.74 18.71; H93 4.78 15.64 18.47; H94 6.02 15.75 17.21; C95 5.76 9.98 18.56; C96 5.93 11.34 17.91; O97 7.16 11.91 18.36; H98 5.73 10.08 19.65; H99 6.60 9.33 18.30; H100 4.83 9.52 18.22; H101 5.96 11.24 16.81; H102 5.10 12.00 18.17", "the saddle": "Si42 6.93 9.47 13.72; Si47 9.56 12.11 13.72; Si54 10.32 8.70 14.94; Si55 8.63 10.42 15.08; H79 6.97 10.20 16.59; Si81 8.00 12.02 17.42; H82 8.07 13.03 16.34; C83 9.54 11.36 18.23; H84 9.80 11.97 19.10; H85 10.38 11.34 17.53; H86 9.37 10.33 18.56; C87 8.48 14.79 19.21; C88 7.17 14.27 18.68; O89 7.15 12.84 18.59; H90 9.30 14.56 18.53; H91 8.70 14.36 20.19; H92 8.44 15.88 19.32; H93 6.34 14.55 19.33; H94 6.97 14.70 17.68; C95 4.87 10.04 18.83; C96 5.25 10.87 17.64; O97 6.71 10.74 17.39; H98 5.39 10.39 19.72; H99 5.10 8.98 18.67; H100 3.79 10.13 18.99; H101 4.77 10.54 16.71; H102 5.07 11.93 17.79", "the path's end": "Si42 6.88 9.45 13.77; Si47 9.59 12.14 13.72; Si54 10.36 8.67 14.91; Si55 8.66 10.38 14.99; H79 4.65 10.23 16.28; Si81 8.65 10.82 17.30; H82 10.12 10.99 17.57; C83 7.99 9.37 18.26; H84 8.02 9.57 19.33; H85 8.59 8.48 18.06; H86 6.96 9.17 17.96; C87 9.16 14.11 18.43; C88 8.18 13.50 17.45; O89 7.86 12.16 17.82; H90 10.09 13.54 18.46; H91 8.73 14.12 19.43; H92 9.40 15.14 18.14; H93 7.25 14.06 17.44; H94 8.59 13.53 16.42; C95 4.19 10.27 18.79; C96 4.76 11.35 17.88; O97 5.32 10.80 16.68; H98 4.96 9.56 19.08; H99 3.38 9.72 18.29; H100 3.78 10.72 19.69; H101 3.98 12.08 17.63; H102 5.58 11.88 18.36"}, "run_times": ["search for the step's paths with the learned potential PET-MAD and D3(BJ) (102 atoms): 5,316 s on 16 vCPUs (AMD EPYC).", "first guesses at the step's saddles with the learned potential PET-MAD and D3(BJ) (102 atoms): 393 s on 16 vCPUs (AMD EPYC).", "searches for saddles and their ends with a learned potential, and not DFT, 3 runs (102 atoms): 67 to 285 s each on one shared H100.", "relaxations with a learned potential, and not DFT, 2 runs (93 to 102 atoms): 28 to 48 s each on one shared H100.", "checks of the proposed structures with the learned potential PET-MAD and D3(BJ), 2 runs (102 atoms): 44 to 117 s each on 8 vCPUs (AMD EPYC, Intel Xeon).", "search for the lowest product with the learned potential PET-MAD and D3(BJ) (102 atoms): 453 s on 16 vCPUs (AMD EPYC).", "single points of a molecule or a capped cluster in HSE06-D3(BJ), ωB97M-V, r²SCAN+rVV10, in a triple-zeta basis, in PySCF, 4 runs (9 to 27 atoms): 29 to 257 s each on 8 vCPUs (AMD EPYC, Intel Xeon).", "single points of a molecule or a capped cluster in HSE06-D3(BJ), ωB97M-V, r²SCAN+rVV10, in a triple-zeta basis, in PySCF, 3 runs (36 atoms): 295 to 350 s each on 16 vCPUs (AMD EPYC, Intel Xeon)."]}